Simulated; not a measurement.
{"series": "the dangling bonds of one stack, in a stack of Al₂O₃ on GaN(0001)", "what_changes": "its site", "about": "These values are gathered from the members' own records, and the series may have further members that aren't given here. A pair of members is compared in the methods that have both. The methods disagree on it if two put it in opposite orders, each by more than any stated margin, and it's otherwise too close to tell if one is within that margin. Signs are counted likewise. A percentage is null where the mean size is within the margin. Agreement between methods doesn't show that they're right.", "quantities": [{"quantity": "the level 0/−1, in eV over the valence edge of GaN", "methods_and_checks": ["Plane-wave PAW DFT, with waves that fade out about a cutoff of 510 eV and end at 561, the one k-point (¼, ¼, ¼) and 0.01 eV of Gaussian smearing. The meta-GGA r²SCAN and the screened hybrid HSE06 each relaxed all the atoms, at a fixed lattice. Each cell is a periodic stack of 200 to 350 atoms or so, and a charge's images are corrected for in a model of layered dielectrics. Each charge has the lowest form that a search found near that site with the charge kept at the defect. Where a level lies outside the stack's gap, one of its charges is only metastable, and may lie several eV over a form that gives its carrier to the bands. A layer's band edges are calculated apart, in the same functional on a k-mesh, and lined up by the potential at its inner atoms. They are the bulk material's, and lack a thin layer's confinement, though a monolayer's are those of the lone sheet. A crystal's have r²SCAN's shift from spin–orbit coupling, which nothing else has, and a glass's lie in the tails of its bands. Against 10 measured levels of dangling bonds at Si and SiC under SiO₂, HSE06 was 0.58 eV off on average (28% of the gap). That failed our check, as it did no better between like cases than predicting no change. On Si its +1/0 levels were on average 0.31 eV too low (28%), and its 0/−1 levels 0.13 eV too high (12%). On SiC those of a C adatom over a second-layer C, which may not be the measured centre, were 2.01 eV too high (62%). On the hollow site, which was tried afterwards, its +1/0 level was 0.43 eV too low (13%), and its 0/−1 level 0.92 eV too high (28%). Against 46 measured levels of main-group defects in bulk crystals, placed in the middle of such stacks' channels, HSE06 gave a value for 43, and was 0.13 eV off on average (7% of the gap). That missed our marks, but beat predicting no change between like cases. Against 24 measured levels of transition metals placed likewise, HSE06 was 0.18 eV off on average (13% of the gap). That passed our check. Against 9 measured levels in insulators, which are less surely assigned, HSE06 gave a value for 7, and was 0.54 eV off on average (8% of the insulator's calculated gap), mostly too low. That missed our marks, but beat predicting no change between like cases. Against 36 measured valence offsets at insulators, HSE06 was 0.73 eV off on average (36% of their size), mostly too low. That missed our marks, but beat predicting no change between like cases. HSE06's isotropic hyperfine couplings were a median of 22% from 9 measured ones. That missed our marks, but beat predicting no change between like cases. On Al₂O₃ on GaN(0001): The disorder of so small a cell leaves a built-in field of about 0.9 V/nm in the film, in HSE06, which shifts its levels with depth. The Al₂O₃ has partly ordered, following the crystal, with its O in five planes, so it is no true glass, though its band edges are taken as the glass's."], "members": [{"member": "a dangling bond on N, backed by three Ga, 1.2 Å into the GaN from interface 2, the N face, (000-1), of GaN under Al₂O₃ (at H166)", "HSE06": 1.28, "HISS": 1.72, "TASK": 0.7, "r²SCAN": 0.75}, {"member": "a dangling bond on N, backed by three Ga, 1.3 Å into the GaN from interface 2, the N face, (000-1), of GaN under Al₂O₃ (at H167)", "HSE06": 1.35, "HISS": 1.79, "TASK": 0.79, "r²SCAN": 0.83}], "agreement": {"margin": 0.05, "HISS against HSE06": {"on_each_member's_sign": {"agree": 2, "disagree": 0}, "on_each_pair's_order": {"agree": 1, "disagree": 0}, "mean_difference": 0.44, "mean_absolute_difference_as_percent_of_the_mean_size": 33.5, "mean_absolute_difference_in_changes_between_members_as_percent_of_their_mean_size": 0.0}, "TASK against HSE06": {"on_each_member's_sign": {"agree": 2, "disagree": 0}, "on_each_pair's_order": {"agree": 1, "disagree": 0}, "mean_difference": -0.57, "mean_absolute_difference_as_percent_of_the_mean_size": 43.3, "mean_absolute_difference_in_changes_between_members_as_percent_of_their_mean_size": 28.6}, "r²SCAN against HSE06": {"on_each_member's_sign": {"agree": 2, "disagree": 0}, "on_each_pair's_order": {"agree": 1, "disagree": 0}, "mean_difference": -0.525, "mean_absolute_difference_as_percent_of_the_mean_size": 39.9, "mean_absolute_difference_in_changes_between_members_as_percent_of_their_mean_size": 14.3}}}, {"quantity": "the formation energy of charge 0, in eV, from the site with its H, with atoms exchanged with their elements", "methods_and_checks": ["Plane-wave PAW DFT, with waves that fade out about a cutoff of 510 eV and end at 561, the one k-point (¼, ¼, ¼) and 0.01 eV of Gaussian smearing. The meta-GGA r²SCAN and the screened hybrid HSE06 each relaxed all the atoms, at a fixed lattice. Each cell is a periodic stack of 200 to 350 atoms or so, and a charge's images are corrected for in a model of layered dielectrics. Each charge has the lowest form that a search found near that site with the charge kept at the defect. Where a level lies outside the stack's gap, one of its charges is only metastable, and may lie several eV over a form that gives its carrier to the bands. A layer's band edges are calculated apart, in the same functional on a k-mesh, and lined up by the potential at its inner atoms. They are the bulk material's, and lack a thin layer's confinement, though a monolayer's are those of the lone sheet. A crystal's have r²SCAN's shift from spin–orbit coupling, which nothing else has, and a glass's lie in the tails of its bands. Against 10 measured levels of dangling bonds at Si and SiC under SiO₂, HSE06 was 0.58 eV off on average (28% of the gap). That failed our check, as it did no better between like cases than predicting no change. On Si its +1/0 levels were on average 0.31 eV too low (28%), and its 0/−1 levels 0.13 eV too high (12%). On SiC those of a C adatom over a second-layer C, which may not be the measured centre, were 2.01 eV too high (62%). On the hollow site, which was tried afterwards, its +1/0 level was 0.43 eV too low (13%), and its 0/−1 level 0.92 eV too high (28%). Against 46 measured levels of main-group defects in bulk crystals, placed in the middle of such stacks' channels, HSE06 gave a value for 43, and was 0.13 eV off on average (7% of the gap). That missed our marks, but beat predicting no change between like cases. Against 24 measured levels of transition metals placed likewise, HSE06 was 0.18 eV off on average (13% of the gap). That passed our check. Against 9 measured levels in insulators, which are less surely assigned, HSE06 gave a value for 7, and was 0.54 eV off on average (8% of the insulator's calculated gap), mostly too low. That missed our marks, but beat predicting no change between like cases. Against 36 measured valence offsets at insulators, HSE06 was 0.73 eV off on average (36% of their size), mostly too low. That missed our marks, but beat predicting no change between like cases. HSE06's isotropic hyperfine couplings were a median of 22% from 9 measured ones. That missed our marks, but beat predicting no change between like cases. On Al₂O₃ on GaN(0001): The disorder of so small a cell leaves a built-in field of about 0.9 V/nm in the film, in HSE06, which shifts its levels with depth. The Al₂O₃ has partly ordered, following the crystal, with its O in five planes, so it is no true glass, though its band edges are taken as the glass's."], "members": [{"member": "a dangling bond on N, backed by three Ga, 1.2 Å into the GaN from interface 2, the N face, (000-1), of GaN under Al₂O₃ (at H166)", "HSE06": 2.54, "HISS": 2.56, "r²SCAN": 2.42}, {"member": "a dangling bond on N, backed by three Ga, 1.3 Å into the GaN from interface 2, the N face, (000-1), of GaN under Al₂O₃ (at H167)", "HSE06": 2.55, "HISS": 2.58, "r²SCAN": 2.43}], "agreement": {"margin": 0.05, "all methods": {"on_each_member's_sign": {"agree": 2, "disagree": 0}, "on_each_pair's_order": {"agree": 0, "disagree": 0, "too_close_to_tell": 1}}, "HISS against HSE06": {"on_each_member's_sign": {"agree": 2, "disagree": 0}, "on_each_pair's_order": {"agree": 0, "disagree": 0, "too_close_to_tell": 1}, "mean_difference": 0.025, "mean_absolute_difference_as_percent_of_the_mean_size": 1.0, "mean_absolute_difference_in_changes_between_members_as_percent_of_their_mean_size": null}, "r²SCAN against HSE06": {"on_each_member's_sign": {"agree": 2, "disagree": 0}, "on_each_pair's_order": {"agree": 0, "disagree": 0, "too_close_to_tell": 1}, "mean_difference": -0.12, "mean_absolute_difference_as_percent_of_the_mean_size": 4.7, "mean_absolute_difference_in_changes_between_members_as_percent_of_their_mean_size": null}}}, {"quantity": "the formation energy of charge −1, in eV, from the site with its H, with atoms exchanged with their elements and the Fermi level at the valence edge of GaN", "methods_and_checks": ["Plane-wave PAW DFT, with waves that fade out about a cutoff of 510 eV and end at 561, the one k-point (¼, ¼, ¼) and 0.01 eV of Gaussian smearing. The meta-GGA r²SCAN and the screened hybrid HSE06 each relaxed all the atoms, at a fixed lattice. Each cell is a periodic stack of 200 to 350 atoms or so, and a charge's images are corrected for in a model of layered dielectrics. Each charge has the lowest form that a search found near that site with the charge kept at the defect. Where a level lies outside the stack's gap, one of its charges is only metastable, and may lie several eV over a form that gives its carrier to the bands. A layer's band edges are calculated apart, in the same functional on a k-mesh, and lined up by the potential at its inner atoms. They are the bulk material's, and lack a thin layer's confinement, though a monolayer's are those of the lone sheet. A crystal's have r²SCAN's shift from spin–orbit coupling, which nothing else has, and a glass's lie in the tails of its bands. Against 10 measured levels of dangling bonds at Si and SiC under SiO₂, HSE06 was 0.58 eV off on average (28% of the gap). That failed our check, as it did no better between like cases than predicting no change. On Si its +1/0 levels were on average 0.31 eV too low (28%), and its 0/−1 levels 0.13 eV too high (12%). On SiC those of a C adatom over a second-layer C, which may not be the measured centre, were 2.01 eV too high (62%). On the hollow site, which was tried afterwards, its +1/0 level was 0.43 eV too low (13%), and its 0/−1 level 0.92 eV too high (28%). Against 46 measured levels of main-group defects in bulk crystals, placed in the middle of such stacks' channels, HSE06 gave a value for 43, and was 0.13 eV off on average (7% of the gap). That missed our marks, but beat predicting no change between like cases. Against 24 measured levels of transition metals placed likewise, HSE06 was 0.18 eV off on average (13% of the gap). That passed our check. Against 9 measured levels in insulators, which are less surely assigned, HSE06 gave a value for 7, and was 0.54 eV off on average (8% of the insulator's calculated gap), mostly too low. That missed our marks, but beat predicting no change between like cases. Against 36 measured valence offsets at insulators, HSE06 was 0.73 eV off on average (36% of their size), mostly too low. That missed our marks, but beat predicting no change between like cases. HSE06's isotropic hyperfine couplings were a median of 22% from 9 measured ones. That missed our marks, but beat predicting no change between like cases. On Al₂O₃ on GaN(0001): The disorder of so small a cell leaves a built-in field of about 0.9 V/nm in the film, in HSE06, which shifts its levels with depth. The Al₂O₃ has partly ordered, following the crystal, with its O in five planes, so it is no true glass, though its band edges are taken as the glass's."], "members": [{"member": "a dangling bond on N, backed by three Ga, 1.2 Å into the GaN from interface 2, the N face, (000-1), of GaN under Al₂O₃ (at H166)", "HSE06": 3.82, "HISS": 4.28, "r²SCAN": 3.17}, {"member": "a dangling bond on N, backed by three Ga, 1.3 Å into the GaN from interface 2, the N face, (000-1), of GaN under Al₂O₃ (at H167)", "HSE06": 3.9, "HISS": 4.36, "r²SCAN": 3.25}], "agreement": {"margin": 0.05, "all methods": {"on_each_member's_sign": {"agree": 2, "disagree": 0}, "on_each_pair's_order": {"agree": 1, "disagree": 0}}, "HISS against HSE06": {"on_each_member's_sign": {"agree": 2, "disagree": 0}, "on_each_pair's_order": {"agree": 1, "disagree": 0}, "mean_difference": 0.46, "mean_absolute_difference_as_percent_of_the_mean_size": 11.9, "mean_absolute_difference_in_changes_between_members_as_percent_of_their_mean_size": 0.0}, "r²SCAN against HSE06": {"on_each_member's_sign": {"agree": 2, "disagree": 0}, "on_each_pair's_order": {"agree": 1, "disagree": 0}, "mean_difference": -0.65, "mean_absolute_difference_as_percent_of_the_mean_size": 16.8, "mean_absolute_difference_in_changes_between_members_as_percent_of_their_mean_size": 0.0}}}]}